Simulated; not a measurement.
{"formula": "PbTe", "space_group": "Fm-3m", "property": "the gap and the moments in a hybrid functional", "method": {"name": "a hybrid functional, starting from the crystal as relaxed in r²SCAN+rVV10", "program": "dft", "settings": {"hybrid": "B3LYP"}, "run_in": "B3LYP", "as_run": ["The DFT code calculated the crystal as relaxed in r²SCAN+rVV10, with no atom moved, in B3LYP, which has 20% exact exchange at every range, with parameters fitted to molecules."], "in_general": "Bands and any moments are made self-consistent in the hybrid from the ground state's magnetic order, with atoms held and without spin–orbit coupling. The less a crystal screens, the more exact exchange it needs. In our tests against 125 nonmagnetic solids' measured gaps, HSE06 was mostly nearer where PBE0 gave under 5 eV, which averaged 0.5 too wide. PBE0 was nearer above. Beyond 6.5 eV both fell short. The DFT code gives the levels and the moments, and our own scripts find the band edges among them.", "caveats": ["Spin–orbit coupling, which is left out, may narrow this gap. In our tests on 186 insulators with lead, pooled over methods from PBE and r²SCAN to hybrids and G₀W₀, it took 0.3 eV off the gap in the median, and up to 1.4."]}, "notes": ["The DFT code calculated the crystal as relaxed in r²SCAN+rVV10, with no atom moved, in B3LYP, which has 20% exact exchange at every range, with parameters fitted to molecules."], "structure": {"cell": {"a": 6.492}, "sites": [["Pb", "4a", 0, 0, 0], ["Te", "4b", 0.5, 0.5, 0.5]], "relaxed_in": "r²SCAN+rVV10", "starting_structure": "a measured one from the Crystallography Open Database"}, "values": {"band_gap_by_B3LYP_in_eV": 1.6}, "notes_on_the_results": {"notes": ["Band gap (B3LYP): 1.60 eV, direct, at L. Spin–orbit coupling, which is left out, may narrow this gap. In our tests on 186 insulators with lead, pooled over methods from PBE and r²SCAN to hybrids and G₀W₀, it took 0.3 eV off the gap in the median, and up to 1.4. r²SCAN+rVV10's own gap is 1.02 eV, and direct."]}, "run_times": {"this_calculation": ["B3LYP single point with band energies (2 atoms, 6×6×6 k-mesh, bands at 1 k-point): 19 s on 16 vCPUs (Intel Xeon)."]}}